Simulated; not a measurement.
{"formula": "Y2ZrS5", "space_group": "Pnma", "property": "surface energy and band edges", "of": {"face": "(1 1 0)", "termination": "S, with 2 S at 0.14 Å beneath it as cut"}, "method": {"name": "r²SCAN on a slab, with HSE06 for the band edges that are marked so", "program": "dft", "known_error": "In our tests on ten faces, ionisation energies were on average 0.4 eV off in HSE06 and 0.8 in r²SCAN, and up to 1.1 and 1.7 too low (MgO), and seven faces' affinities 0.3 and 0.4 eV off on average, and up to 0.9 and 1.2; the surface energy is untested."}, "notes": ["The cut breaks 11.8 Y–S (2.81 to 2.99 Å) and 3.9 Zr–S (2.52 to 2.66 Å) bonds per nm², for the two new faces together.", "The slab is bare and stoichiometric. A learned potential (PET-OMat) chose its cut and starting positions, from which r²SCAN relaxed it, with its middle held. A reconstruction may have been missed.", "The remaining notes are on the crystal's structure and ground state.", "The gap in r²SCAN is typically 20 to 30% too narrow, by our tests."], "structure": {"cell": {"a": 11.599, "b": 7.752, "c": 7.267}, "sites": [["Y", "8d", 0.1791, 0.0026, 0.0201], ["Zr", "4c", 0.494, 0.25, 0.0774], ["S", "4c", 0.208, 0.25, 0.3084], ["S", "4c", 0.3186, 0.25, 0.8305], ["S", "4c", 0.497, 0.25, 0.4487], ["S", "8d", 0.0949, 0.0366, 0.6597]], "relaxed_in": "r²SCAN", "starting_structure": "a calculated one from the Materials Project", "slab": {"atoms": 96, "thickness_A": 19.3, "surface_cell": {"a": 7.27, "b": 13.95, "gamma": 90.0}}}, "values": {"surface_energy_J_per_m2": 0.79, "ionisation_energy_eV": 5.81, "electron_affinity_eV": 4.25, "ionisation_energy_hse06_eV": 6.16, "electron_affinity_hse06_eV": 4.1, "gap_at_face_eV": 1.57, "tensile_surface_stress_averaged_over_directions_N_per_m": 1.4, "outer_atoms_move_out_from_slab_middle_A": {"S": -0.05}}, "ground_state": {"method": "r²SCAN", "program": "dft", "energy_above_hull_meV_per_atom": 0, "magnetic_order": "none"}, "run_times": {"this_property": ["The learned potential PET-OMat, first guess at the structure, which DFT may not use (32 atoms): 7 s on 4 vCPUs (AMD EPYC).", "The learned potential PET-OMat, screening and relaxations of candidate slabs, 4 runs: from 59 s (at most 128 atoms, 1 face) to 5.9 min (at most 128 atoms, 13 faces) on 16 vCPUs, summing to 12 min.", "r²SCAN relaxation in a fixed cell, 6 runs (cell with vacuum): from 12 s (32 atoms, 9 k-points, 4 steps) to 95 s (96 atoms, 6 k-points, 6 steps) on 16 vCPUs (AMD EPYC), summing to 5.8 min.", "r²SCAN single point, 7 runs (cell with vacuum): from 11 s (64 atoms, 2 k-points) to 38 s (96 atoms, 6 k-points) on 16 vCPUs (AMD EPYC), summing to 2.8 min.", "r²SCAN single point, 4 runs (32 atoms): from 22 s (3×3×3 k-mesh) to 33 s (9 k-points, cell with vacuum) on 4 vCPUs (AMD EPYC), summing to 1.8 min.", "r²SCAN single point with band energies, 3 runs (cell with vacuum): from 56 s (64 atoms, 9 k-points, bands at 16 k-points) to 99 s (96 atoms, 6 k-points, bands at 14 k-points) on 16 vCPUs (AMD EPYC), summing to 4.0 min.", "r²SCAN single point with band energies, 2 runs (32 atoms, 18 k-points, bands at 1 k-point): 24 s each on 4 vCPUs (AMD EPYC).", "HSE06 single point with band energies (32 atoms, 18 k-points, bands at 2 k-points): 27 s on 32 vCPUs (AMD EPYC).", "HSE06 single point, 2 runs (64 atoms, cell with vacuum): 1.8 min (4 k-points) and 2.1 min (2 k-points) on 16 vCPUs (AMD EPYC).", "Together these used 8.1 vCPU-hours.", "These runs were for 3 cuts of its faces together."]}}